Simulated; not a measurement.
{"step": "cyclo[C(CHCH3)CHCH(O)CHCHCH]* + O* → cyclo[C(CHCH2)CHCH(O)CHCHCH]* + OH*", "face": "Mo(111)", "about": "Part of a network of reactions for the thermal atomic layer deposition of Mo on itself. The slab was cut from the crystal at rev-vdW-DF2's lattice (a = 3.149 Å), and is 9.7 Å thick, with its lowest 50% of atoms held. In rev-vdW-DF2 its surface energy is 8% above that of the lowest face that was tried, (110). In rev-vdW-DF2's tests of this slab with Cl, CO and an adatom, a finer k-mesh than the energies' moved an energy of adsorption by up to 0.03 eV (1.5%), a wider cell (where the site was the same) by 0.010 eV (0.6%), and more held layers by 0.06 eV (3.7%), where the percentages are of those energies' mean size.", "method": "Plane-wave PAW DFT in our DFT code. rev-vdW-DF2 made the structures and vibrations, from starts that learned potentials proposed, and r²SCAN+rVV10, optB88-vdW and RPBE are single points on those structures. optB88-vdW is close kin to rev-vdW-DF2, so their agreement shows little, and RPBE has no dispersion, so it binds large fragments too weakly. A star marks what is adsorbed. Each fragment is alone in its cell on a clean face, where a film that grows is crowded and rough. Energies are electronic, with no zero-point energy unless they say so. The slab is Mo108, with its lowest 54 atoms held, in a cell of 1.55 nm² by 27.5 Å, with a dipole correction. Its k-mesh is 2×2 shifted for structures and 2×2 shifted for energies, which are extrapolated from a Gaussian smearing of 0.2 eV. Each energy had a search for lower electronic states. rev-vdW-DF2's also tested for a magnet, and the other methods have spin only where it found one. Wavenumbers are with the slab held still, so by the reduced mass the stretch of a bond to one of its atoms is too low, by up to about half where that atom is much the lighter. Reactants and products are each at their lowest found, and apart, from runs that aren't among those timed here. Atoms count as bonded within 1.22 times the sum of their covalent radii plus 0.1 Å, and hollows of different stacking aren't told apart.", "search": "The learned potential PET-MAD began 18 scans and 40 guesses with the bonds half made, and refined the lowest, which it also tried at 24 other places. Another learned potential climbed from 32 copies of the lowest tops. DFT tried 3 of the lowest paths, and a lower one may exist. Moves between sites and conformers are taken to be faster than the step. One calculator jumped between all these structures, which is the likely cause of any warning on its trajectory's energy.", "known_errors": ["Against 15 barriers of small molecules on Ru, Rh, Ir and NiAl, derived from measurements (three are those of functionals that match molecular beams, one of them RPBE), the mean absolute error was 0.41 eV (46% of the mean size) in rev-vdW-DF2, 0.50 (55%) in r²SCAN+rVV10, 0.35 (39%) in optB88-vdW and 0.16 (18%) in RPBE. On average rev-vdW-DF2 put the 7 from the gas 0.56 eV (77%) too low, the 5 splittings on the surface 0.29 eV (31%) too low and the 3 recombinations 0.28 eV (22%) too high. In rev-vdW-DF2, 29 differences between them of over 0.2 eV (0.87 on average) were 58% off, and 86% had the right sign. So rev-vdW-DF2 missed our pass mark (0.2 eV and 25%, with differences under 50% off and 85% right in sign). RPBE met it. Trends between faces are barely tested. No measured case had a halogen, a precursor or a large ligand, or was on Mo or a silicide.", "A random 162 steps were searched again on PET-MAD alone, about three times as hard and from another seed. In rev-vdW-DF2 its top was over 0.1 eV lower (about 14% of a typical barrier) in 24, and that much higher in 11. Only 10 of the lower ones were converged saddles that lead to the products, and those were at most 0.5 eV lower.", "As a test of the program alone, VASP made r²SCAN+rVV10 single points on the same structures for 1099 steps of smaller fragments without spin. Its barriers differed from our DFT code's by a mean 0.004 eV (0.6% of their mean size), and by at most 0.03."], "outcome": "The top is a saddle that was converged on DFT's forces, with a negative curvature along its mode. DFT relaxations from its two sides gave the structures before and after it. Those could stop at 0.05 eV/Å, so either may be a shelf and no true minimum.", "top_above_the_reactants_eV": {"rev-vdW-DF2": 0.9, "r²SCAN+rVV10": 0.91, "optB88-vdW": 0.94, "RPBE": 0.8, "range": "0.14 eV, 16% of their mean size (0.04 eV without RPBE)"}, "reaction_energy_eV": {"rev-vdW-DF2": 0.29, "r²SCAN+rVV10": 0.18, "optB88-vdW": 0.31, "RPBE": 0.17, "range": "0.14 eV, 59% of their mean size (0.13 eV without RPBE)", "signs": "agree"}, "rates": {"about": "By transition-state theory, at kT/h over the highest in free energy of the top and the two sides, with no tunnelling, diffusion or count of equivalent paths. Where two fragments meet, a constant is per site, and is to be multiplied by both coverages. The adsorbate's atoms vibrate harmonically on a rigid slab, with imaginary modes and those under 50 cm⁻¹ raised to that, which understates the entropy of what is loosely bound.", "°C": [200, 300, 400], "forward": {"rev-vdW-DF2_zero_point_change_to_the_top_eV": -0.16, "rev-vdW-DF2_prefactor_over_the_top_at_300_°C_per_s": "3.6e+12", "log10_rate_constant_per_s": {"rev-vdW-DF2": [4.7, 6.1, 7.1], "r²SCAN+rVV10": [4.5, 5.9, 7.0], "optB88-vdW": [4.2, 5.7, 6.8], "RPBE": [5.7, 7.0, 7.8], "range": [1.5, 1.3, 1.0], "range_without_RPBE": [0.5, 0.4, 0.3]}}, "backward": {"rev-vdW-DF2_zero_point_change_to_the_top_eV": -0.07, "rev-vdW-DF2_prefactor_over_the_top_at_300_°C_per_s": "2.1e+12", "log10_rate_constant_per_s": {"rev-vdW-DF2": [6.7, 7.6, 8.3], "r²SCAN+rVV10": [5.3, 6.5, 7.4], "optB88-vdW": [6.4, 7.5, 8.2], "RPBE": [6.5, 7.5, 8.2], "range": [1.4, 1.1, 0.9], "range_without_RPBE": [1.4, 1.1, 0.9]}}}, "in_rev-vdW-DF2": {"apart": {"cyclo[C(CHCH3)CHCH(O)CHCHCH]*": "C to 1 Mo (×6); C to 2 Mo; O to 2 Mo", "O*": "O to 4 Mo", "cyclo[C(CHCH2)CHCH(O)CHCHCH]*": "C to 2 Mo (×2); C to 1 Mo (×5); O to 2 Mo", "OH*": "O to 2 Mo"}, "along_the_path": {"before": {"eV_against_the_top_on_the_structures_mesh": -0.76, "parting_C1–H4_Å": 1.13, "forming_H4–O19_Å": 2.43, "bonded": "C to 1 Mo (×6); C to 2 Mo; O to 2 Mo (×2)"}, "top": {"eV_against_the_top_on_the_structures_mesh": 0.0, "parting_C1–H4_Å": 1.5, "forming_H4–O19_Å": 1.25, "bonded": "C to 1 Mo (×6); C to 2 Mo; O to 2 Mo (×2)"}, "after": {"eV_against_the_top_on_the_structures_mesh": -0.47, "parting_C1–H4_Å": 2.97, "forming_H4–O19_Å": 0.97, "bonded": "C to 1 Mo (×6); C to 2 Mo; O to 2 Mo (×2)"}}, "at_the_top": {"bonds_to_the_slab_Å": {"C1–Mo(s)": [2.2], "C5–Mo(s)": [2.39, 2.48], "C7–Mo(s)": [2.35], "C8–Mo(s)": [2.33], "C10–Mo(s)": [2.38], "C12–Mo(s)": [2.42], "O16–Mo(s)": [2.09, 2.13], "C17–Mo(s)": [2.37], "O19–Mo(s)": [2.03, 2.08]}, "own_bonds_Å": {"C1–C5": 1.53, "C5–C7": 1.5, "C7–C8": 1.43, "C8–C10": 1.42, "C10–C12": 1.4, "C12–C14": 1.5, "C14–O16": 1.48, "C7–C17": 1.43, "C14–C17": 1.51, "H4–O19": 1.25}, "bader_charge_e": -2.54, "bader_charges_e": {"C1": -0.37, "C5": -0.28, "C7": -0.1, "C8": -0.14, "C10": -0.1, "C12": -0.16, "C14": 0.46, "O16": -1.08, "C17": -0.19, "O19": -1.11}, "work_function_eV": {"clean": 4.27, "with_it": 3.99}, "d_band_centre_of_the_bonded_atoms_when_clean_eV": -0.14, "largest_move_of_a_slab_atom_Å": 0.16, "wavenumbers_cm-1": "1410i 118 137 162 219 227 263 283 286 323 336 365 391 415 445 477 506 520 548 565 600 608 701 756 777 792 808 835 879 903 943 953 969 995 1037 1079 1128 1134 1204 1232 1245 1255 1270 1280 1359 1386 1397 1440 1473 2805 2824 2914 2935 2949 3016 3063 3125", "structure_Å": "C1 0.00 0.00 2.20; H2 -0.18 -1.08 2.43; H3 -0.27 0.55 3.11; H4 -1.14 0.72 1.55; C5 1.44 0.25 1.74; H6 2.16 -0.49 2.15; C7 1.92 1.65 1.94; C8 1.01 2.72 2.16; H9 -0.06 2.54 2.26; C10 1.50 4.05 2.27; H11 0.79 4.87 2.40; C12 2.87 4.33 2.11; H13 3.19 5.37 2.20; C14 3.94 3.28 2.23; H15 4.45 3.23 3.21; O16 5.00 3.72 1.31; C17 3.31 1.98 1.80; H18 4.02 1.15 1.68; O19 -2.13 1.40 1.22; Mo(s) -0.03 -0.72 0.12; Mo(s) 2.07 0.53 -0.64; Mo(s) 2.07 3.15 0.14; Mo(s) 4.35 4.39 -0.61; Mo(s) 6.55 3.03 0.08; Mo(s) -2.33 0.51 -0.65; Mo(s) -2.33 3.06 0.07"}}, "notes": ["Whatever has over nine atoms other than H is in a wider cell than the rest. Each energy is taken against its own cell's clean slab."], "run_times": ["a search for a fragment's poses with the learned potential PET-MAD (126 atoms): 1,341 s on 16 vCPUs (AMD EPYC).", "a search for a step's saddles with the learned potential PET-MAD (127 atoms): 1,549 s on 16 vCPUs (Intel Xeon).", "rev-vdW-DF2 search for a saddle and its ends in our DFT code, with the learned potential PET-MAD choosing the steps, 2 runs (127 atoms): 974 to 2,908 s each on 16 vCPUs (AMD EPYC, Intel Xeon).", "rev-vdW-DF2 relaxation of a slab in our DFT code (108 atoms): 110 s on 16 vCPUs (AMD EPYC).", "rev-vdW-DF2 single point on a slab in our DFT code, with a search for lower electronic states, 3 runs (108 to 127 atoms): 54 to 868 s each on 16 vCPUs (AMD EPYC, Intel Xeon).", "r²SCAN+rVV10 single point on a slab in our DFT code, with a search for lower electronic states, 2 runs (108 to 127 atoms): 255 to 330 s each on 16 vCPUs (AMD EPYC, Intel Xeon).", "optB88-vdW single point on a slab in our DFT code, with a search for lower electronic states, 2 runs (108 to 127 atoms): 64 to 101 s each on 16 vCPUs (AMD EPYC).", "RPBE single point on a slab in our DFT code, with a search for lower electronic states, 2 runs (108 to 127 atoms): 70 to 104 s each on 16 vCPUs (AMD EPYC).", "searches for saddles and their ends with a learned potential, and not DFT (127 atoms): 15 s on one shared H100.", "rev-vdW-DF2 force constants of an adsorbate by finite differences in our DFT code, 4 runs (127 atoms): 896 to 2,764 s each on 16 vCPUs (AMD EPYC, Intel Xeon)."]}